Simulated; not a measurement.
{"material": "amorphous Hf₀.₈Al₀.₂O₁.₉ on Si", "family": "amorphous insulators on silicon, germanium and other cubic channels", "design": {"channel": "Si", "host": "Hf", "guest": "Al", "share": 0.2, "nitrogen": 0}, "what": "band alignment of amorphous Hf₀.₈Al₀.₂O₁.₉ and Si(001), as the mean of 10 stacks", "method": "A stack is periodic, with two abrupt interfaces on Si(001), and has no native oxide, interlayer, hydrogen or fixed charge. The insulator has just enough extra anions to take the electrons of the faces' cut bonds. The insulator was melted and quenched between the faces by the learned potential PET-MAD, with every mass set to 25 u, under restraints that keep the channel whole, its back bonds free of anions, the anions apart and the film unpolarised. Then r²SCAN relaxed it for up to about eight steps at one k-point, with the channel's inner planes held, and lined up the two sides by the potentials at their atoms. The insulator's edges are medians over 6 cells of the glass alone, which PET-MAD quenched and r²SCAN relaxed. They are from PBE0 with 1/ε∞ of exact exchange, in one snapshot of PET-MAD's zero-point and 300 K vibrations. The channel's edges are HSE06's at r²SCAN's lattice, with the valence edge raised as spin–orbit coupling raises r²SCAN's. The code is our DFT code, but for the channel's lattice and spin–orbit shift and the glass's ε∞, which are VASP's. The optical permittivity is from r²SCAN in VASP.", "check_against_measurements": {"summary": "This method failed its check, against internal photoemission from one group on 12 channels and photoemission from seven groups on silicon. Between channels, a change in the insulator's conduction edge over the channel's valence edge was 0.68 eV off (root mean square), where 0.5 was allowed and predicting no change gives 0.70. A change of insulator was 0.69 eV off for electrons, against 0.64, and 0.87 for holes, against 0.92. Without silica, both were about twice as far off as predicting no change. Against internal photoemission, the conduction edges of insulators other than silica lay 0.5 eV too low on silicon, on average, and 0.5 eV too high on germanium. Barriers for holes were 0.7 eV too high on average, and Al₂O₃'s and HfO₂'s on silicon 0.9 to 2.3 eV too high. Nine of the alloy channels weren't compared, SiGe among them. The channel's gap, which the barrier for electrons subtracts, is unchecked, as are the density, the permittivity and the bonds.", "properties": {}}, "caveats": ["The potential feels no long-range field, and it sets where the ions near the interface end up, and so the interface's dipole. Melting eight pairs again in r²SCAN moved their mean barriers by up to 0.7 eV, and the standard errors leave that out.", "A stack has a gap if r²SCAN gives it over 0.3 eV at its one k-point. The others are averaged in, and the mean is unsound if they are the majority.", "By our own rule, a cell is partly crystallised if its cations' strongest Bragg peak is over half a perfect crystal's. Glassy ones have 0.15 to 0.4 of it, and some lie between.", "The hybrid's gaps of these glasses can miss those of real films by about 2 eV either way. Silica's is 9.9 eV against a measured 8.9 (Afanas'ev and Stesmans, 2000)."], "against_photoemission": "This very pair wasn't compared. In the check's HfO₂ on Si, the insulator's conduction edge over the channel's valence edge is 0.65 eV below the median of 3 series of measurements (whose values span 0.1 eV), and the barrier for holes is 1.12 eV above the median of 6 series of measurements (whose values span 0.6 eV). In the check's Hf₀.₉Si₀.₁O₂ on Si, the insulator's conduction edge over the channel's valence edge is 0.25 eV below one group's measured value, and the barrier for holes is 0.63 eV above one group's measured value. This design may miss by another amount.", "percent_of_stacks_with_a_gap": 100.0, "channel_gap_ev": 1.117, "values": {"electron_barrier_ev": 1.448, "hole_barrier_ev": 3.825, "insulator_gap_ev": 6.39, "density_g_cm3": 7.823, "optical_permittivity": 3.777}, "standard_errors_of_sampling": {"electron_barrier_ev": 0.099, "hole_barrier_ev": 0.106, "insulator_gap_ev": 0.086, "density_g_cm3": 0.069, "optical_permittivity": 0.037}, "standard_deviation_between_stacks_ev": 0.284, "with_the_glass_edges_from": {"r2scan": {"electron_barrier_ev": 0.689, "hole_barrier_ev": 2.795}, "hse06": {"electron_barrier_ev": 1.064, "hole_barrier_ev": 3.518}, "dielectric_dependent_pbe0_at_rest": {"electron_barrier_ev": 1.478, "hole_barrier_ev": 3.983}}, "partly_crystallised_but_counted_with_the_rest": {"stacks": "0 of 10", "cells_of_the_glass": "0 of 6"}, "definitions": "The barrier for holes is the channel's valence edge less the insulator's, and that for electrons is the insulator's conduction edge less the channel's. By our own rule, the glass's valence edge passes over one filled level for every 20 anions, which in oxides usually puts it 0.2 to 0.7 eV under the highest, and with nitrogen can put it further. Its conduction edge passes over up to as many empty levels that are spread over fewer than ten atoms.", "run_times": ["r²SCAN and HSE06 on the channel's crystal in our DFT code (8 atoms): 26 s on 16 vCPUs (Intel Xeon).", "melt, quench and vibrations of the glass with PET-MAD, 6 runs (116 atoms): 1,861 to 2,797 s each on 4 vCPUs (AMD EPYC).", "r²SCAN relaxation of the glass in our DFT code, 6 runs (116 atoms): 190 to 754 s each on 16 vCPUs (AMD EPYC, Intel Xeon).", "levels of the glass in our DFT code, once with HSE06 and twice with dielectric-dependent PBE0, 6 runs (116 atoms): 586 to 992 s each on 16 vCPUs (AMD EPYC, Intel Xeon).", "melt and quench of the insulator on the channel with PET-MAD, 10 runs (220 atoms): 647 to 1,498 s each on 16 vCPUs (AMD EPYC, Intel Xeon).", "r²SCAN relaxation of the stack in our DFT code, 10 runs (220 atoms): 122 to 274 s each on 16 vCPUs (AMD EPYC, Intel Xeon)."]}